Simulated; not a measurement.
{"formula": "HfTi2Ni4Sb4", "space_group": "I-42m", "property": "effective masses", "method": {"name": "r²SCAN without spin–orbit coupling or phonons, as the bare bands' conductivity masses, averaged over each edge's carriers at 300 K", "program": "The DFT code and BoltzTraP2 26.3.1", "known_error": "We have no test on the edges of a gap that may lie between d levels, whose masses depend strongly on the functional."}, "notes": ["A carrier's mass is the harmonic mean over directions.", "The distance to the next band is the least at one k-point, among the states within 0.1 eV of the edge.", "Spin–orbit coupling on its heavy atoms can change the masses markedly.", "Spin–orbit coupling splits a degenerate valence top, and can make the holes' density-of-states mass lighter.", "Coordinates of k are in the reciprocal axes of the conventional cell."], "caution": "The crystal's structure or ground state is in some doubt; see the notes after the results.", "structure": {"cell": {"a": 5.94, "c": 11.722}, "sites": [["Hf", "2a", 0, 0, 0], ["Ti", "4d", 0, 0.5, 0.25], ["Ni", "8i", 0.2403, 0.2403, 0.1323], ["Sb", "4c", 0, 0.5, 0], ["Sb", "4e", 0, 0, 0.263]], "relaxed_in": "r²SCAN", "starting_structure": "a calculated one from the Open Quantum Materials Database"}, "values": {"electron_mass_mₑ": 1.2, "electron_masses_by_direction_mₑ": {"in the ab plane": 2.1, "along c": 0.65}, "electron_density_of_states_mass_mₑ": 2.8, "effective_density_of_conduction_states_at_300_K_per_cm3": 1.2e+20, "conduction_bottom_at": "zone-boundary point k = (0, 0, 1)", "distance_to_the_next_conduction_band_eV": 0.0, "hole_mass_mₑ": 1.1, "hole_masses_by_direction_mₑ": {"in the ab plane": 1.1, "along c": 1.2}, "hole_density_of_states_mass_mₑ": 4.3, "effective_density_of_valence_states_at_300_K_per_cm3": 2.2e+20, "valence_top_at": "Γ", "distance_to_the_next_valence_band_eV": 0.0}, "ground_state": {"method": "r²SCAN", "program": "dft", "energy_above_hull_meV_per_atom": 6, "magnetic_order": "none"}, "notes_on_the_results": {"notes": ["Two bands meet at the conduction bottom.", "Two bands meet at the valence top.", "The remaining notes are on the crystal's structure and ground state.", "Without spin–orbit coupling, a narrow gap in r²SCAN of a compound of Sb, Te, Hg or Tl can be too wide as well as too narrow."]}, "run_times": {"this_property": ["r²SCAN single point with band energies, 2 runs (11 atoms, 147 k-points): 14 s (bands at 2 k-points) and 27 s (bands at 30 k-points) on 4 vCPUs (AMD EPYC).", "r²SCAN single point with band energies, 5 runs (11 atoms, 147 k-points): from 26 s (bands at 190 k-points) to 61 s (bands at 320 k-points) on 16 vCPUs, summing to 3.1 min.", "BoltzTraP2, band interpolation and Boltzmann transport (11 atoms, 8 bands, 689 irreducible k-points): 17 s on 4 vCPUs (AMD EPYC).", "Together these used 53 vCPU-minutes."]}}